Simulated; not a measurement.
{"conductor": "Al3Sc (L12)", "grain_boundary": "asymmetric 35.4° boundary (1 -4 1)/(-11 -4 5) (Σ27)", "guest": "Cl", "series": ["1.88 guests per nm² at the asymmetric 35.4° boundary (1 -4 1)/(-11 -4 5) (Σ27) of Al3Sc (L12)"], "method_of_the_energies": "Plane-wave PAW DFT in our DFT code, at 0 K, without vibrations or spin–orbit coupling. The periodic cell has 388 atoms, and two boundaries about 16 Å apart, which an inversion makes alike. r²SCAN relaxed its atoms (to 0.015 eV/Å, on a coarser mesh, and without the program's test for saddles) and its third vector. The energies are single points on a mesh of 10 k-points in the whole zone, in a single layer along the normal, with a Gaussian smearing of 0.15 eV extrapolated to none, and with the search for lower electronic states on. Those in PBEsol and RPBE are on r²SCAN's structures, scaled evenly to each method's own bulk volume. The plane waves fade out smoothly around 540 eV in r²SCAN, 510 eV in PBEsol and 510 eV in RPBE. The segregation energy is the mean cost of moving a guest to the boundary from the perfect crystal, so a negative one favours the boundary. In the perfect crystal the guest is taken as an added atom, and has the lowest of 3 forms that r²SCAN relaxed, in holes that a learned potential proposed. That cell is fixed, and has 144 sites and 56 k-points. Any of the host's formula units that are gained or lost count at the bulk's energy. The clean boundary has the same cutoffs and k-points.", "method_of_the_resistance": "Landauer transmission at zero bias between two semi-infinite perfect crystals, from plane-wave PAW DFT in our DFT code, in r²SCAN, PBEsol and LAK (the meta-GGA of Lebeda, Aschebrock and Kümmel), all on one structure. The junction's potential comes from a slab of 570 atoms, with about 15 Å or more of each crystal, k-points that span 38 Å or more, a Gaussian smearing of 0.1 eV and no search for lower electronic states. Each crystal's potential comes from a bulk run of its own. The plane waves fade out smoothly around 540 eV in r²SCAN, 510 eV in PBEsol and 570 eV in LAK. The conductance per area, G, is averaged over the electrons' energies at 300 K, with the atoms at rest, and is summed over 26 inequivalent k-points in r²SCAN, on a fixed mesh of 8×6. With G₁ and G₂ the perfect crystals' ballistic conductances, the specific resistance is 1/G − (1/G₁ + 1/G₂)/2, a formula that takes the arriving electrons' directions to be randomised. 1 fΩ m² is 10⁻¹⁵ Ω m². The junction is one boundary of the periodic cell, cut midway to the next on each side, and not relaxed again. The program's second, refined self-consistent run was left out.", "structure_found_by": "The clean boundary is the lowest that r²SCAN relaxed after a search on learned potentials. Each of its repeats was given 4 guests. 4 independent searches, and one more from their best, made 6,928 trials on the learned NEP89 and PET-MAD-XS, many with annealing, that varied the guests' places and the host's atoms. The learned PET-MAD ranked the best, and another learned potential annealed the lowest again. r²SCAN relaxed 26 candidates, and this is the lowest that ended soundly, as the relaxation's mesh ranked them. No larger repeat was tried, and the search kept the boundary to a layer about 10 Å thick. The host could rebuild, so the added resistance includes any change of the host's own form, and the segregation energy any gain that the clean boundary's search had missed.", "tests": "For three lone O and C atoms at such boundaries in Ru and Cu, finer meshes at the boundary changed the segregation energy by at most 0.025 eV (2.5%). A finer sum over k-points, with 15 Å of each crystal in place of 11, changed the added resistance by at most 3% of itself. Thicker grains weren't tested with a guest. Without one, grains about 1.7 times as thick changed the resistance by 7% in MoSi2, by 4% in Cu and by under 2% in seven other conductors. On 15 ordered grain boundaries in 11 conductors, 25 Å of each crystal in the slab changed the resistance by at most 0.5%. As a second code, SIESTA with TBtrans repeated 21 of our smaller general boundaries and faults in PBEsol, on the same structures and by the same formula. Of those, 9 had guests, and all were drawn at random. Our DFT code's whole resistance differed from SIESTA's by a median 0.9%, and by at most 19%.", "lab_check": "We found no usable measurement of what a known amount of an impurity adds to a boundary's resistance. On elemental metals' clean boundaries this method missed its lab check, as in earlier studies, since real polycrystals resisted up to several times as much. These energies haven't been compared with measurements.", "geometry": {"chosen": "At random, from the boundaries with unlike planes on the two sides that fit a small periodic cell, are turned by over 15° and lie over 10° from a symmetric one, leaving out those near Σ3 to Σ11. It stands for a general boundary, but isn't a draw from a real film's.", "lower grain": {"plane": "(1 -4 1)", "along_x": "[-1 -1 -3]"}, "upper grain": {"plane": "(-11 -4 5)", "along_x": "[-1 -1 -3]"}, "disorientation_deg": 35.4, "that_smallest_equivalent_rotation's_axis_from_the_boundary's_normal_deg": 18, "sigma": 27, "largest_strain_of_either_grain_in_the_plane_percent": 0.0, "r²SCAN_lattice_constants_A": [4.087, 4.087, 4.087]}, "doubts": ["Some of these results are doubtful; see the notes after them."], "guests_per_nm2": 1.88, "resistance": {"r²SCAN": {"specific_resistance_fOhm_m2": 2.07, "conductance_per_fOhm_m2": 0.2616, "perfect_crystal's_ballistic_conductance_per_fOhm_m2": {"lower grain": 0.577, "upper grain": 0.564}, "percent_of_channels_reflected": {"lower grain": 54.7, "upper grain": 53.7}, "percent_that_must_reflect_for_want_of_a_channel_at_the_same_wavevector_of_this_cell": {"lower grain": 6.0, "upper grain": 4.0}, "change_in_the_resistance_on_every_other_k_point_percent": 0.8}, "PBEsol": {"specific_resistance_fOhm_m2": 2.02, "conductance_per_fOhm_m2": 0.266, "perfect_crystal's_ballistic_conductance_per_fOhm_m2": {"lower grain": 0.579, "upper grain": 0.568}, "percent_of_channels_reflected": {"lower grain": 54.1, "upper grain": 53.1}, "percent_that_must_reflect_for_want_of_a_channel_at_the_same_wavevector_of_this_cell": {"lower grain": 6.0, "upper grain": 4.0}, "change_in_the_resistance_on_every_other_k_point_percent": 0.7}, "LAK": {"specific_resistance_fOhm_m2": 2.11, "conductance_per_fOhm_m2": 0.2588, "perfect_crystal's_ballistic_conductance_per_fOhm_m2": {"lower grain": 0.576, "upper grain": 0.563}, "percent_of_channels_reflected": {"lower grain": 55.1, "upper grain": 54.0}, "percent_that_must_reflect_for_want_of_a_channel_at_the_same_wavevector_of_this_cell": {"lower grain": 6.0, "upper grain": 4.0}, "change_in_the_resistance_on_every_other_k_point_percent": 0.4}}, "its_range_across_methods_as_percent_of_their_mean": 4.5, "resistivity_that_one_such_boundary_across_a_line_every_10_nm_would_add_uOhm_cm": {"r²SCAN": 20.7, "PBEsol": 20.2, "LAK": 21.1}, "the_clean_boundary": {"r²SCAN_energy_J_m2": 1.17, "specific_resistance_fOhm_m2": {"r²SCAN": 1.77, "PBEsol": 1.74, "LAK": 1.78}}, "added_resistance": {"fOhm_m2": {"r²SCAN": 0.3, "PBEsol": 0.27, "LAK": 0.33}, "as_percent_of_the_clean": {"r²SCAN": 17.3, "PBEsol": 15.6, "LAK": 18.3}, "agreement": "Every method has the resistance rise.", "fOhm_m2_on_every_other_k_point": {"r²SCAN": 0.32, "PBEsol": 0.29, "LAK": 0.34}}, "the_boundary": {"about": "In r²SCAN, against the perfect crystal with as many atoms. An atom is disturbed if its dozen or so nearest neighbours lie, as a root mean square, over 0.29 Å from their places on either side, where one of the wrong element counts as missing. Those counts, the distances and the holes are of the host's atoms alone. A guest's neighbours reach to 1.25 times its shortest bond to another element, allowing for the atoms' sizes.", "guests": [{"height_over_the_boundary's_plane_A": 0.8, "neighbours_A": [["Sc", 2.55], ["Sc", 2.61], ["Sc", 2.66], ["Sc", 2.77]], "Voronoi_volume_A3": 21.8}, {"height_over_the_boundary's_plane_A": 0.8, "neighbours_A": [["Sc", 2.5], ["Sc", 2.55], ["Sc", 2.6], ["Sc", 2.79]], "Voronoi_volume_A3": 22.6}, {"height_over_the_boundary's_plane_A": -0.5, "neighbours_A": [["Al", 2.27], ["Sc", 2.58], ["Sc", 2.59]], "Voronoi_volume_A3": 22.2}, {"height_over_the_boundary's_plane_A": -0.4, "neighbours_A": [["Al", 2.45], ["Sc", 2.55], ["Sc", 2.64]], "Voronoi_volume_A3": 22.6}], "the_guest_in_the_bulk": {"sort": "an added atom", "neighbours_A": [["Al", 2.22], ["Al", 2.25], ["Sc", 2.59], ["Sc", 2.62], ["Al", 2.64]], "Voronoi_volume_A3": 14.7}, "host's_atoms_gained_by_each_repeat": -4, "with_the_guests": {"repeat's_area_A2": 212.6, "excess_volume_A3_per_A2": 0.95, "disturbed_atoms_per_nm2": 32.9, "thickness_of_their_layer_A": 7.9, "change_in_pairs_within_3.49_A_per_nm2": {"Al–Al": -8.5, "Al–Sc": -16.5, "Sc–Sc": 1.4}, "shortest_distances_A": {"Al–Al": {"here": 2.48, "in_the_bulk": 2.89}, "Al–Sc": {"here": 2.74, "in_the_bulk": 2.89}, "Sc–Sc": {"here": 3.29, "in_the_bulk": 4.09}}, "roomiest_hole's_distance_to_its_atoms_A": {"here": 3.11, "in_the_bulk": 2.04}}, "clean": {"repeat's_area_A2": 212.6, "excess_volume_A3_per_A2": 0.44, "disturbed_atoms_per_nm2": 32.5, "thickness_of_their_layer_A": 7.0, "change_in_pairs_within_3.49_A_per_nm2": {"Al–Al": -8.9, "Al–Sc": -9.4, "Sc–Sc": 3.3}, "shortest_distances_A": {"Al–Al": {"here": 2.54, "in_the_bulk": 2.89}, "Al–Sc": {"here": 2.73, "in_the_bulk": 2.89}, "Sc–Sc": {"here": 3.22, "in_the_bulk": 4.09}}, "roomiest_hole's_distance_to_its_atoms_A": {"here": 2.42, "in_the_bulk": 2.04}}}, "structure": {"repeat_in_the_plane_A": [[13.5538, 0.0, 0.0], [-6.1608, 15.6828, 0.0]], "lower_crystal": {"fills_the_heights_below_A": -0.241, "vectors_A": [[2.4643, 5.2276, 0.0], [-11.0895, 5.2276, 0.0], [-3.6965, -1.4521, 0.9632]], "atoms_A": [["Sc", 1.848, 11.907, -0.963], ["Al", -0.616, 11.472, -2.408], ["Al", -0.616, 13.069, 0.0], ["Al", 0.616, 14.085, -2.408]]}, "atoms_between_A": [["Sc", -1.853, 10.443, -0.028], ["Al", -0.617, 13.056, -0.007], ["Al", -3.08, 7.841, 0.0], ["Sc", 6.777, 0.0, 0.0], ["Al", 8.01, 2.626, 0.007], ["Sc", 9.246, 5.239, 0.028], ["Al", -0.61, 1.894, 0.478], ["Al", 1.849, 7.121, 0.477], ["Al", 0.621, 4.508, 0.479], ["Al", 3.078, 9.719, 0.485], ["Al", 4.311, 12.335, 0.49], ["Al", 5.552, 14.953, 0.491], ["Al", 4.307, 1.168, 0.94], ["Sc", -3.088, 14.228, 0.956], ["Al", -4.32, 11.61, 0.961], ["Sc", 5.549, 3.793, 0.965], ["Al", 6.777, 6.403, 0.971], ["Sc", 8.003, 9.001, 0.986], ["Al", 1.852, 13.488, 1.441], ["Al", 10.487, 3.058, 1.446], ["Al", 9.253, 0.427, 1.447], ["Al", 0.612, 10.861, 1.452], ["Al", -1.835, 5.686, 1.452], ["Al", -0.613, 8.274, 1.458], ["Al", -5.553, 15.397, 1.909], ["Sc", 1.839, 2.329, 1.93], ["Sc", 6.768, 12.775, 1.94], ["Sc", 4.305, 7.567, 1.945], ["Al", 3.091, 4.946, 1.973], ["Al", 5.54, 10.152, 1.98], ["Al", -0.611, 14.647, 2.372], ["Al", -1.834, 12.036, 2.376], ["Al", 6.792, 1.606, 2.394], ["Al", -3.061, 9.442, 2.4], ["Al", 8.014, 4.229, 2.421], ["Al", 9.252, 6.837, 2.423], ["Sc", 0.613, 6.101, 2.878], ["Sc", 11.714, 0.881, 2.896], ["Al", -0.613, 3.505, 2.902], ["Sc", 3.071, 11.302, 2.903], ["Al", 4.316, 13.927, 2.933], ["Al", 1.837, 8.689, 2.935], ["Al", 4.326, 2.729, 3.326], ["Al", 3.05, 0.131, 3.347], ["Al", -4.335, 13.213, 3.37], ["Al", 7.975, 10.606, 3.386], ["Al", 5.58, 5.413, 3.392], ["Al", 6.769, 7.982, 3.431], ["Al", 0.602, 12.462, 3.827], ["Sc", 1.852, 15.087, 3.83], ["Sc", 10.482, 4.683, 3.836], ["Al", 9.261, 2.053, 3.853], ["Sc", -0.629, 9.842, 3.929], ["Al", -1.794, 7.237, 3.942], ["Al", 3.064, 6.572, 4.355], ["Al", 0.588, 1.325, 4.356], ["Al", 5.514, 11.76, 4.367], ["Al", 1.792, 3.946, 4.368], ["Al", 6.773, 14.397, 4.375], ["Al", 4.288, 9.129, 4.467], ["Al", 5.554, 0.529, 4.719], ["Al", -3.109, 11.08, 4.725], ["Sc", -1.864, 13.631, 4.737], ["Sc", 9.306, 8.455, 4.763], ["Sc", 6.804, 3.245, 4.821], ["Al", 8.088, 5.864, 4.92], ["Al", 11.761, 2.573, 5.303], ["Al", 4.325, 15.589, 5.32], ["Al", 3.09, 12.942, 5.325], ["Al", 1.763, 10.31, 5.329], ["Al", -0.59, 5.135, 5.44], ["Al", 0.596, 7.611, 5.464], ["Al", 4.265, 4.32, 5.528], ["Sc", 3.015, 1.714, 5.698], ["Al", 6.751, 9.564, 5.774], ["Sc", 7.975, 12.229, 5.795], ["Al", -4.313, 14.82, 5.807], ["Sc", 5.565, 6.87, 6.0], ["Al", 8.113, 1.069, 6.211], ["Al", 9.287, 3.661, 6.218], ["Al", 0.647, 13.832, 6.228], ["Al", -0.794, 11.382, 6.329], ["Al", 10.534, 6.183, 6.482], ["Al", 5.457, 13.431, 6.583], ["Al", -1.759, 8.66, 6.604], ["Sc", 12.967, 0.342, 6.831], ["Sc", 2.169, 5.473, 6.889], ["Al", 5.594, 1.937, 6.931], ["Sc", 4.303, 10.846, 6.948], ["Al", 0.419, 3.122, 6.961], ["Al", 9.439, 10.207, 7.029], ["Al", -1.774, 15.211, 7.11], ["Al", 8.329, 7.743, 7.254], ["Al", -3.117, 12.816, 7.437], ["Al", 10.538, 1.755, 7.505], ["Al", 7.585, 5.318, 7.664], ["Cl", 3.666, 7.425, 7.665], ["Cl", 1.984, 9.835, 7.718], ["Sc", 3.307, 14.768, 7.976], ["Al", 5.179, 4.284, 7.998], ["Al", 0.614, 15.449, 8.202], ["Al", 6.908, 10.604, 8.264], ["Al", 2.823, 2.696, 8.281], ["Sc", -0.72, 5.969, 8.391], ["Al", -0.36, 12.64, 8.581], ["Al", 10.402, 4.307, 8.67], ["Sc", 7.82, 2.676, 8.762], ["Al", -2.124, 10.58, 8.807], ["Cl", 3.058, 12.394, 8.882], ["Cl", 7.433, 14.744, 8.883], ["Sc", -3.668, 15.541, 9.219], ["Al", 6.609, 7.747, 9.25], ["Al", 9.043, 9.219, 9.359], ["Al", 5.136, 1.403, 9.391], ["Al", -0.8, 3.135, 9.549], ["Sc", 5.545, 12.802, 9.556], ["Al", 4.106, 6.293, 9.586], ["Al", 1.613, 4.802, 9.635], ["Sc", 0.486, 9.643, 9.776], ["Al", -1.958, 8.059, 9.982], ["Al", 10.34, 1.656, 10.031], ["Sc", 9.109, 6.505, 10.135], ["Al", -3.208, 12.853, 10.25], ["Al", 6.614, 5.048, 10.316], ["Al", -0.872, 14.542, 10.323], ["Al", 7.912, 0.251, 10.354], ["Al", 5.405, 9.949, 10.564], ["Al", 7.936, 11.455, 10.585], ["Sc", 4.078, 3.64, 10.654], ["Al", 1.618, 2.119, 10.752], ["Sc", 12.832, 0.488, 10.854], ["Al", 0.503, 6.979, 10.937], ["Al", 2.938, 8.499, 10.94], ["Sc", 1.736, 13.206, 11.045], ["Al", -1.981, 5.394, 11.068], ["Al", 4.19, 14.769, 11.137], ["Al", 9.091, 3.884, 11.262], ["Al", -0.739, 11.769, 11.308], ["Al", 6.598, 2.441, 11.53], ["Sc", -3.171, 10.258, 11.568], ["Al", 7.85, 8.759, 11.683], ["Al", 4.039, 0.921, 11.775], ["Sc", 5.398, 7.279, 11.84], ["Al", -4.478, 15.068, 11.919], ["Al", 2.874, 5.811, 12.049], ["Al", 6.639, 13.586, 12.1], ["Al", 4.191, 12.09, 12.162], ["Sc", 0.432, 4.288, 12.184], ["Al", 1.725, 10.6, 12.273], ["Al", 11.57, 2.758, 12.284], ["Al", -0.737, 9.094, 12.441], ["Al", 10.346, 7.569, 12.594], ["Sc", 9.084, 1.3, 12.596], ["Al", 0.438, 15.43, 12.677], ["Al", 7.862, 6.078, 12.755], ["Sc", -2.022, 13.915, 12.83], ["Al", 5.368, 4.623, 12.984], ["Al", -4.456, 12.421, 13.006], ["Sc", 6.627, 10.916, 13.149], ["Al", 2.88, 3.112, 13.182], ["Al", 4.146, 9.437, 13.292], ["Al", 0.447, 1.605, 13.318], ["Al", 11.555, 0.097, 13.49], ["Sc", 1.675, 7.94, 13.499], ["Al", -0.786, 6.45, 13.579], ["Al", 2.919, 14.267, 13.614], ["Sc", 10.323, 4.923, 13.722], ["Al", 0.476, 12.774, 13.736], ["Al", -1.98, 11.269, 13.94], ["Al", 7.852, 3.457, 13.942], ["Al", 9.098, 9.759, 14.101], ["Sc", 5.38, 1.957, 14.125], ["Al", 6.618, 8.269, 14.255], ["Al", 2.909, 0.442, 14.296], ["Al", 4.146, 6.782, 14.446], ["Sc", -5.698, 14.618, 14.465], ["Al", 5.378, 13.119, 14.575], ["Al", 1.672, 5.291, 14.615], ["Sc", 2.93, 11.61, 14.754], ["Al", -0.785, 3.786, 14.755], ["Al", 0.462, 10.123, 14.884], ["Al", 10.325, 2.291, 14.934], ["Sc", -1.997, 8.61, 15.051], ["Al", 7.843, 0.775, 15.098], ["Al", 9.101, 7.1, 15.201], ["Al", -0.771, 14.955, 15.237], ["Sc", 6.632, 5.617, 15.37], ["Al", -3.231, 13.45, 15.408], ["Al", 7.862, 11.943, 15.552], ["Al", 4.146, 4.131, 15.57], ["Al", 5.392, 10.445, 15.711], ["Sc", 1.682, 2.633, 15.746], ["Al", 2.93, 8.945, 15.878], ["Al", 12.772, 1.124, 15.893], ["Al", 0.447, 7.448, 16.052], ["Sc", 4.142, 15.301, 16.059], ["Al", 1.691, 13.795, 16.203], ["Al", -2.006, 5.954, 16.203]], "upper_crystal": {"fills_the_heights_above_A": 16.284, "vectors_A": [[-13.5538, 0.0, 0.0], [6.1608, -15.6828, 0.0], [-4.9287, -3.001, 0.3211]], "atoms_A": [["Sc", 10.316, -0.387, 16.043], ["Al", 7.851, -1.888, 16.203], ["Al", 7.851, 0.775, 15.08], ["Al", 9.084, -1.404, 13.635]]}}, "notes_on_the_results": {"doubts": ["The host has changed its form, which the added resistance includes. With the guests taken out again, r²SCAN relaxes it to 4.24 eV a repeat above the clean form, where it has 1.92 fΩ m² against the clean form's 1.77.", "The segregation energy counts from the guest as an added atom in the bulk. ", "Fewer than two of the independent searches ended on a form that r²SCAN puts within 0.03 J/m² of this one, so a lower one may well exist."]}, "run_times": ["search for the boundary's low forms, on the learned potentials NEP89, PET-MAD-XS and PET-MAD, 5 runs: 9,194 to 9,288 s each on 32 vCPUs (AMD EPYC).", "anneals by molecular dynamics, and relaxations with a learned potential, and not DFT, 2 runs (388 to 396 atoms): 685 to 745 s each on one shared H100.", "r²SCAN relaxation of a form of the boundary, in our DFT code, 26 runs (388 to 396 atoms): 17 to 33 s each on one H100.", "r²SCAN single points of the grains' perfect crystals, in our DFT code (4 atoms): 10 s on one H200.", "r²SCAN relaxation of the clean boundary, in our DFT code (388 atoms): 11 s on one H200.", "relaxations of the guest in the perfect crystal's holes, on the learned potential PET-MAD (145 atoms): 171 s on 32 vCPUs (AMD EPYC).", "r²SCAN relaxation of the guest in the perfect crystal, in our DFT code, 3 runs (145 atoms): 415 to 834 s each on 16 vCPUs (AMD EPYC 9755, Intel Xeon, Intel Xeon 6975P-C).", "r²SCAN single point of the perfect supercell, in our DFT code, 2 runs (144 atoms): 13 to 31 s each on one H200.", "r²SCAN single point of the guest in the perfect crystal, in our DFT code (145 atoms): 54 s on one H100.", "PBEsol relaxation of the bulk, in our DFT code (4 atoms): 6 s on 16 vCPUs (AMD EPYC).", "PBEsol single point of the guest in the perfect crystal, in our DFT code (145 atoms): 31 s on one H100.", "PBEsol single point of the perfect supercell, in our DFT code (144 atoms): 38 s on one H200.", "RPBE relaxation of the bulk, in our DFT code (4 atoms): 6 s on 16 vCPUs (AMD EPYC).", "RPBE single point of the guest in the perfect crystal, in our DFT code (145 atoms): 44 s on one H100.", "RPBE single point of the perfect supercell, in our DFT code (144 atoms): 21 s on one H200.", "r²SCAN single point of the bicrystal with its guests, in our DFT code (388 atoms): 88 s on one H100.", "r²SCAN single points of the grains' perfect crystals, in our DFT code (4 atoms): 15 s on one H100.", "PBEsol single point of the bicrystal with its guests, in our DFT code (388 atoms): 41 s on one H100.", "PBEsol single points of the grains' perfect crystals, in our DFT code (4 atoms): 11 s on one H100.", "RPBE single point of the bicrystal with its guests, in our DFT code (388 atoms): 36 s on one H100.", "RPBE single points of the grains' perfect crystals, in our DFT code (4 atoms): 14 s on one H100.", "r²SCAN single point of the bicrystal, in our DFT code (388 atoms): 67 s on one H100.", "PBEsol single point of the bicrystal, in our DFT code (388 atoms): 35 s on one H100.", "RPBE single point of the bicrystal, in our DFT code (388 atoms): 36 s on one H100.", "r²SCAN transmission in our DFT code, 3 runs (566 to 570 atoms): 898 to 955 s each on one H100.", "PBEsol transmission in our DFT code, 2 runs (570 atoms): 765 to 851 s each on one H100.", "LAK transmission in our DFT code, 2 runs (570 atoms): 1,036 to 1,071 s each on one H100.", "r²SCAN relaxation of the boundary with its guests taken out again, in our DFT code (380 atoms): 37 s on one H100."]}